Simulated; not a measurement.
{"formula": "Ho2O2(SO4)", "space_group": "C2/c", "property": "orbital make-up of the electronic states", "method": {"name": "r²SCAN, with Löwdin's projections of the states", "program": "our DFT code", "known_error": "In our tests on 61 crystals, our DFT code and VASP agreed within 0.05 eV on a centre and 1 point on a share nine times in ten, but another choice of orbitals often changes a share by 10 to 60% of itself, and typically moves a centre by 0.1 eV, or by 0.3 for an early metal's d and 0.7 for a metal's p."}, "notes": ["Our DFT code projects the states on free atoms' orbitals, made orthogonal by Löwdin's method, and our own script averages over energy, so counts and shares are approximate.", "A shell's centre is the mean energy of the middle 80% of its filled states, over all its element's atoms, and its marks are the means around their 10% and 90% points. Its count includes its share of the bonds, so a formally empty shell has one too.", "What a shell has below the lowest energy that is counted, as in the 2s bands of N, O and F, is left out, so its count can be short.", "Energies are from the valence-band top, and states are counted down to −12 eV. A shell may have gaps between its marks, so its centre is a mean and needn't be a level. Weight in a distant band can pull a mark far out, and the centre too.", "The shares of the highest filled and the lowest empty state are means over any states that are degenerate with them. Those within 0.3 eV can differ, since a flatter band nearby can outweigh that state.", "The rest of the states lies in shells that aren't named, such as most elements' outer s, or in no orbital, as between the atoms. Most metals' empty p shells aren't projected on, so their neighbours' counts and shares take in part of that weight.", "The d shell of Ho is wide enough to take in part of the neighbours' states, so its weight in the filled states can be too high.", "The remaining notes are on the crystal's structure and ground state.", "Ho is calculated as trivalent, with its 4f electrons held in the core, so their moment and levels are left out. Its PAW file is pslibrary's, regenerated with an added f projector that was set by agreement with VASP.", "The gap in r²SCAN is usually too narrow, but the 4f levels that are left out, above all Pr's and Tb's, can really lie inside a wide gap, and make the real one narrower still."], "values": {"filled_shells": {"Ho 5d": {"electrons_per_atom": 1.2, "centre_eV": -2.39, "lower_mark_eV": -6.3, "upper_mark_eV": -0.8}, "S 3p": {"electrons_per_atom": 1.2, "centre_eV": -7.05, "lower_mark_eV": -7.6, "upper_mark_eV": -5.1}, "O 2p": {"electrons_per_atom": 4.9, "centre_eV": -2.77, "lower_mark_eV": -6.9, "upper_mark_eV": -0.6}}, "shares_within_0.3_eV_of_the_valence_band_top_percent": {"O 2p": 93, "Ho 5d": 4, "the rest": 3}, "shares_within_0.3_eV_of_the_conduction_band_bottom_percent": {"Ho 5d": 91, "O 2p": 4, "S 3p": 2, "the rest": 3}, "shares_of_the_highest_filled_state_percent": {"O 2p": 95, "Ho 5d": 3, "the rest": 2}, "shares_of_the_lowest_empty_state_percent": {"Ho 5d": 93, "S 3p": 2, "O 2p": 2, "the rest": 3}}, "structure": {"cell": {"a": 13.266, "b": 4.13, "c": 7.959, "beta": 108.04}, "sites": [["Ho", "8f", 0.1718, 0.0098, 0.0847], ["S", "4e", 0, 0.4449, 0.25], ["O", "8f", 0.0003, 0.2313, 0.4007], ["O", "8f", 0.0957, 0.3537, 0.7989], ["O", "8f", 0.245, 0.4801, 0.6229]], "relaxed_in": "r²SCAN", "starting_structure": "a calculated one from the Open Quantum Materials Database"}, "ground_state": {"method": "r²SCAN", "program": "our DFT code", "energy_above_hull_meV_per_atom": 0, "magnetic_order_without_4f_moments": "none"}, "run_times": {"this_property": ["Our DFT code, r²SCAN single point with density of states (18 atoms, 196 k-points, 1,568-point k-mesh for the density of states): 44 s on 16 vCPUs (AMD EPYC)."]}}